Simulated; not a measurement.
{"formula": "CsCeNb2O7", "space_group": "P4/mmm", "property": "magnetic ground state among collinear orders", "method": {"name": "r²SCAN+U (U = 1 eV on Ce)", "program": "dft", "known_error": "On oxides and halides of Ce and uranium we have tested it on only two measured magnets, which are too few to give its error."}, "notes": ["The moments are spins alone, and a site's is that within a sphere whose radius is about 0.4 of its atom's shortest bond.", "In our tests on UO₂, CeO₂ and CeF₃, the gap in r²SCAN+U was about 1 to 3 eV too narrow (against the measured gaps in Chen and Kaltsoyannis, J. Phys. Chem. C 126, 11426, 2022; Lukens et al., Chemical Science, 2023; and Itoh et al., Journal of Luminescence, 2009)."], "caution": "Some of these results are doubtful; see the notes after them.", "values": {"magnetic_order": "antiferromagnetic", "kind_of_order_is_decided_in_this_method": true, "net_moment_μB_per_formula_unit": 0.0, "site_moments_μB": {"Ce": [0.95, -0.95]}, "list_of_orders": [{"order": "the ground state's order (spins opposed in all of the Ce–Ce pairs at 3.90 Å, none at 5.51 Å and all at 11.32 Å)", "energy_meV_per_magnetic_atom": -1.9}, {"order": "spins opposed in all of the Ce–Ce pairs at 3.90 Å, none at 5.51 Å and none at 11.32 Å", "energy_meV_per_magnetic_atom": -1.8}, {"order": "spins opposed in half of the Ce–Ce pairs at 3.90 Å, all at 5.51 Å and all at 11.32 Å", "energy_meV_per_magnetic_atom": -1.1}, {"order": "spins opposed in half of the Ce–Ce pairs at 3.90 Å, all at 5.51 Å and none at 11.32 Å", "energy_meV_per_magnetic_atom": -1.0}, {"order": "parallel spins", "energy_meV_per_magnetic_atom": 0}]}, "structure": {"cell": {"a": 3.899, "c": 11.318}, "sites": [["Cs", "1a", 0, 0, 0], ["Ce", "1b", 0, 0, 0.5], ["Nb", "2h", 0.5, 0.5, 0.3018], ["O", "1d", 0.5, 0.5, 0.5], ["O", "2h", 0.5, 0.5, 0.145], ["O", "4i", 0, 0.5, 0.3392]], "relaxed_in": "r²SCAN+U (U = 1 eV on Ce)", "starting_structure": "a calculated one from the Alexandria database"}, "ground_state": {"method": "r²SCAN+U", "program": "dft", "energy_above_hull_meV_per_atom": 22}, "notes_on_the_results": {"notes": ["By their coarse meshes of k-points, the list's energies can be several meV off.", "Spins are opposed in all of the Ce–Ce pairs at 3.90 Å and in none at 5.51 Å. The spins form alternating (111) layers, 2.7 Å apart. The pairs that O bridges at over 140° are Ce–O–Ce at 5.51 Å (180°), all parallel.", "This is the lowest state found from seven collinear starts. The list's distances and energies, per Ce, are from rougher runs with fewer k-points, on the structure relaxed from parallel spins. With the full k-points, and relaxed only where that promised a gain, this state lies 1.7 meV per Ce below parallel spins. Relaxing this order promised next to no gain, so its structure is the one to which the parallel start relaxed. The list leaves out further states, from 0.0 up.", "The electrons with a U may settle in several states, and this is the lowest that a search found in this cell. The moment on Ce is the spin alone, without the orbital moment, which opposes the spin and is usually larger. A run that starts from free atoms' orbitals, with high parallel spins, ends instead in a metal. That lies 37 meV per atom above the lowest state that a search of the orbitals finds, with both on a starting guess that a learned potential had relaxed and DFT hadn't."]}}